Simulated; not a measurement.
{"formula": "Li2Te", "space_group": "Fm-3m", "property": "electronic permittivity and Born charges", "method": {"name": "HSE06 perturbation theory, with the ions held, on the structure from r²SCAN", "program": "dft", "known_error": "In our tests of HSE06 on 19 crystals without moments, the electronic permittivity was typically 2% from the measured one, and at worst 35% too low."}, "notes": ["The indices and the reflectance, at normal incidence, hold well below the gap and above the vibrations, and the polarisability is by Clausius and Mossotti's relation.", "The structure's stability wasn't tested in HSE06.", "The values leave out spin–orbit coupling.", "The remaining notes are on the crystal's structure and ground state.", "The gap in r²SCAN is typically 20 to 30% too narrow, by our tests.", "With spin–orbit coupling a gap in r²SCAN is usually too narrow, so it needn't be nearer the real one than the gap without."], "caution": "The crystal's structure or ground state is in some doubt; see the notes after the results.", "values": {"electronic_permittivity": 4.62, "refractive_index": 2.15, "principal_refractive_indices": [2.149, 2.149, 2.149], "birefringence": 0.0, "reflectance_below_the_gap": 0.133, "electronic_polarisability_Å3_per_formula_unit": 9.01, "electronic_permittivity_tensor": [[4.62, 0, 0], [0, 4.62, 0], [0, 0, 4.62]], "born_charges_e": [{"site": "Li", "mean": 1.0}, {"site": "Te", "mean": -2.01}]}, "structure": {"cell": {"a": 6.512}, "sites": [["Li", "8c", 0.25, 0.25, 0.25], ["Te", "4a", 0, 0, 0]], "relaxed_in": "r²SCAN", "starting_structure": "a measured one from the Crystallography Open Database"}, "ground_state": {"method": "r²SCAN", "program": "dft", "energy_above_hull_meV_per_atom": 0, "magnetic_order": "none"}, "notes_on_the_results": {"notes": ["The remaining notes are on the crystal's structure and ground state.", "Learned potentials relaxed some other structures of this formula and put them higher, and DFT didn't calculate them, so one may still be lower."]}, "run_times": {"this_property": ["HSE06 single point (3 atoms, 4×4×4 k-mesh): 5 s on 16 vCPUs (AMD EPYC).", "HSE06 DFPT permittivity and Born charges with their ground state (3 atoms, 4×4×4 k-mesh, 4×4×4 k-mesh for the field's response in a reduced basis, 8×8×8 k-mesh for the sum of the electric susceptibility, 3×3×3 k-mesh for the exact exchange in that response): 34 s on 16 vCPUs (AMD EPYC).", "Together these used 10 vCPU-minutes."]}}